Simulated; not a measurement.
{"formula": "NaLaCoWO6", "space_group": "P2_1", "property": "magnetic ordering temperature, exchange couplings and magnons", "method": {"name": "r²SCAN+U (U = 2.3 eV on Co and 3 eV on W) fit to collinear orders' energies, with a classical Monte Carlo", "program": "The DFT code and UppASD 6.0.2", "known_error": "On oxides and fluorides with a U it was mostly too low, and came within a quarter of the measured ordering temperature for 7 of 9 in our first test but only 1 of 11 in a second, where it gave 0.1 to 2 times the measured one, and it was far too high for a ferromagnetic iodide."}, "notes": ["The couplings are from the energies of collinear orders, with the relaxed crystal held. 18 runs were made, in cells of up to 80 atoms. The k-meshes have 8 to 16 points.", "The magnons are from linear spin-wave theory without anisotropy.", "The Curie–Weiss temperature is much rougher than an ordering temperature, and can have the wrong sign where couplings compete.", "A coupling's neighbours are the number of such pairs that an atom of its first site has, on average.", "With the same couplings, quantum spins S would have mean-field and Curie–Weiss temperatures (S + 1)/S times as large as these classical ones.", "With a U the couplings and magnons may still be too strong. Classical spins order too low, which can hide that in the temperature.", "The values leave out spin–orbit coupling.", "The remaining notes are on the crystal's structure and ground state.", "In our tests on oxides, the gap in r²SCAN with a U missed measured ones by 0.5 eV on average, and was about as often too wide as too narrow.", "r²SCAN+U can choose the wrong magnetic order, or give one to a crystal that really has none.", "With a U, an order of the d orbitals can distort a crystal far more than it really does."], "values": {"neel_temperature_K": 13, "mean_field_temperature_K": 17, "curie_weiss_temperature_K": -14, "model_keeps_the_order": true, "magnon_bandwidth_meV": 3.1, "fastest_magnon_speed_km_per_s": 1.9, "slowest_magnon_speed_km_per_s": 1.4, "mean_spins_with_what_they_induce_μB": {"Co": 3.0}, "chief_couplings": [{"pair": "Co–Co", "distance_Å": 5.49, "neighbours": 2, "spins": "opposed", "J_meV": -0.49}, {"pair": "Co–Co", "distance_Å": 5.53, "neighbours": 2, "spins": "opposed", "J_meV": -0.09}, {"pair": "Co–Co", "distance_Å": 5.53, "neighbours": 2, "spins": "parallel", "J_meV": 0.09}, {"pair": "Co–Co", "distance_Å": 5.55, "neighbours": 2, "spins": "parallel", "J_meV": 0.05}, {"pair": "Co–Co", "distance_Å": 5.61, "neighbours": 4, "spins": "half opposed", "J_meV": 0.1}, {"pair": "Co–Co", "distance_Å": 7.83, "neighbours": 2, "spins": "opposed", "J_meV": -0.78}, {"pair": "Co–Co", "distance_Å": 7.9, "neighbours": 2, "spins": "opposed", "J_meV": -0.73}]}, "structure": {"cell": {"a": 5.524, "b": 5.552, "c": 7.9, "beta": 90.35}, "sites": [["Na", "2a", 0.2409, 0, 0.4995], ["La", "2a", 0.2542, 0.9418, 0.9987], ["Co", "2a", 0.2514, 0.4725, 0.2544], ["W", "2a", 0.248, 0.4732, 0.7297], ["O", "2a", 0.0215, 0.7696, 0.2785], ["O", "2a", 0.0544, 0.751, 0.7161], ["O", "2a", 0.1752, 0.4874, 0.992], ["O", "2a", 0.3303, 0.4512, 0.5088], ["O", "2a", 0.4612, 0.2099, 0.7995], ["O", "2a", 0.4833, 0.1851, 0.202]], "relaxed_in": "r²SCAN+U (U = 2.3 eV on Co and 3 eV on W)", "starting_structure": "a calculated one from the Open Quantum Materials Database"}, "ground_state": {"method": "r²SCAN+U", "program": "dft", "energy_above_hull_meV_per_atom": 0, "magnetic_order": "antiferromagnetic"}, "notes_on_the_results": {"notes": ["They are fitted to E = −Σ J e·e over pairs of unit vectors, so a positive J favours parallel spins. There are 8 couplings, out to 7.9 Å, which take in those of longer bonds. The fit has no separate term for one bond within that reach. The fit misses the energies by 0.00 meV per spin, where those energies span 4.0 meV per spin.", "All of one atom's couplings add up to: Co +4.43 meV. In such a sum each counts as positive where it favours this order. In the model, parallel spins lie 4.0 meV per spin above this order, with the structure held.", "In the model this order is stable against every small turn, so no spiral, canting or other order lies lower.", "The remaining notes are on the crystal's structure and ground state.", "The crystal's relaxation began in space group P2_1/m with 20 atoms in the primitive cell, and didn't keep that symmetry."]}, "run_times": {"this_property": ["r²SCAN+U single point, 18 runs (spin-polarised): from 22 s (40 atoms, 16 k-points) to 85 s (80 atoms, 8 k-points) on 16 vCPUs (AMD EPYC), summing to 18 min.", "UppASD, classical Heisenberg Monte Carlo temperature scan with the model's ground state and spin waves (4 spins and 32 couplings per cell, supercells of some thousands of spins): 18 s on 16 vCPUs (AMD EPYC).", "Together these used 4.8 vCPU-hours."]}}